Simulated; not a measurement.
{"formula": "La5Co2Te", "space_group": "I4/mcm", "property": "Bader charges", "method": {"name": "r²SCAN, with Bader's analysis of the density", "program": "our DFT code", "known_error": "In our tests on over 100 crystals, our DFT code's and VASP's mean charges of an element differed by 0.01 e in the median, and by about 0.3 e at most, in perchlorates, where our DFT code's match a calculation with all the electrons."}, "notes": ["A Bader charge is not an oxidation state: in a salt it's usually smaller, and in an alloy it also counts how the atoms share the space.", "Our own script averages the atoms' charges, and gives any maximum of the density on a bond between two like atoms of a non-metal or metalloid to those atoms.", "Electrons between the atoms, as in an electride, count as an atom's unless the density has a maximum there.", "The values leave out spin–orbit coupling.", "The remaining notes are on the crystal's structure and ground state.", "r²SCAN can give a metal moments that are too large, or that the real one lacks, and can choose the wrong order."], "caution": "The crystal's structure or ground state is in some doubt; see the notes after the results.", "structure": {"cell": {"a": 8.001, "c": 14.042}, "sites": [["La", "4c", 0, 0, 0], ["La", "16l", 0.1499, 0.6499, 0.1321], ["Co", "8h", 0.3313, 0.8313, 0], ["Te", "4a", 0, 0, 0.25]], "relaxed_in": "r²SCAN", "starting_structure": "a calculated one from the Alexandria database"}, "values": {"mean_charges_e": {"La": 0.94, "Co": -1.6, "Te": -1.47}, "mean_basin_volumes_Å3": {"La": 26.8, "Co": 25.4, "Te": 39.8}}, "ground_state": {"method": "r²SCAN", "program": "our DFT code", "energy_above_hull_meV_per_atom": 98, "magnetic_order": "ferrimagnetic", "kind_of_order_is_decided_in_this_method": false}, "notes_on_the_results": {"notes": ["The remaining notes are on the crystal's structure and ground state.", "The magnetic order is undecided, since the lowest states are too close to rank with confidence."]}, "run_times": {"this_property": ["Our DFT code, r²SCAN single point with Bader charges (16 atoms, 200 k-points, spin-polarised): 1.9 min on 16 vCPUs (Intel Xeon)."]}}